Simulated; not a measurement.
{"material": "amorphous SiO₂/largely crystalline HfO₂ with an oxide layer of 75% Ce and 25% Eu", "family": "dipole layers between amorphous silica and largely crystalline hafnia", "design": {"dopant": "Eu", "codopant": "Ce", "share": 75}, "added_cations_1e14_per_cm2": {"Ce": 5.44, "Eu": 1.81}, "method": "Learned potentials made this structure. NEP89 quenched the two films, and PET-MAD relaxed them, and then, with every mass set to 25 u, melted the middle of the stack at 5000 K, held it at 3200 K for 4.5 ps, cooled it to 1400 K in 9 ps and then to 100 K, and relaxed it. r²SCAN in VASP at 420 eV (PAW, Γ point, dipole correction) then relaxed it for up to 12 steps, towards 0.12 eV/Å. Atoms tagged 0 stayed where the potentials put them, and those tagged 2 moved as one body. A threshold shift is the vacuum step of a blank, which is the same stack with a layer of HfO₂, less this stack's. The learned potential is poor for open 4f shells, so it melted Y in place of Eu, and only the DFT relaxation tells the two apart. There Eu is trivalent, with its 4f electrons held in the core, so their levels are left out of the gap. Our DFT code has no PAW file of Eu, Gd or Yb with 4f in the core, so VASP calculated these cells. The undoped ones are our DFT code's.", "check_against_measurements": "This method missed its check: for six elements, differences between mean shifts were 0.32 V off, where 0.25 was allowed and predicting no change gives 0.44. That supports a large change's direction, and not its size. The other quantities are unchecked. No measured shift was compared for Ce. No measured shift was compared for Eu.", "limits": "There is no silicon channel, gate metal or fixed charge, and the layer was put at the interface by hand. The potentials have no explicit long-range electrostatics. PET-MAD's energies favour large dipoles more than r²SCAN's do, so it probably exaggerates differences between layers. The slab's free faces can set its gap. The melt's height is fixed by an assumed volume for each oxide, which the added thickness mostly repeats.", "note": "This is one small glass. Its step scatters from glass to glass by 0.6 to 1.2 V, depending on the layer, so only the mean of many is a prediction. A state's shares are of its weight inside VASP's PAW spheres, and another division would give other shares.", "zero_of_the_shifts": "The blank only adds HfO₂ to HfO₂, which should shift nothing, yet its vacuum step lies 0.26 ± 0.05 V from that of the stack with no layer, for an unknown cause. So the zero of these shifts is unsure by about that much, and those from the blank were mostly more negative than the measured ones.", "threshold_shift_of_all_cells_V": {"mean": -0.483, "standard_error": 0.062, "cells": 123, "mean_from_the_stack_with_no_layer": -0.203}, "r2SCAN": {"vacuum_step_hafnia_less_silica_eV": -0.129, "slab_gap_eV": 1.335, "highest_filled_state_shares": {"O": 0.92, "Si": 0.0, "Hf": 0.08, "Ce": 0.01, "Eu": 0.0}, "lowest_empty_state_shares": {"O": 0.01, "Si": 0.0, "Hf": 0.0, "Ce": 0.99, "Eu": 0.0}, "threshold_shift_V": -2.257, "largest_force_left_eV_per_angstrom": 0.112, "dopants": {"Ce": {"effective_coordination_number": 4.46, "oxygen_bond_angstrom": 2.183, "share_of_its_oxygens_on_Si": 0.26, "share_of_its_oxygens_on_Hf": 0.53}, "Eu": {"effective_coordination_number": 5.34, "oxygen_bond_angstrom": 2.325, "share_of_its_oxygens_on_Si": 0.6, "share_of_its_oxygens_on_Hf": 0.6}}, "Si_O_Si_bridges": 40, "oxygens_on_one_Si": 16, "O_O_bonds": 0}, "structure_from_the_learned_potentials": {"cell_angstrom": [10.5, 10.5, 29.0], "elements": "O Si Si Si O O O Si O O O Si Si O Si O Si Si Si O Si O O Si O O O Si Si O O O O O Si O O Si O O Si O O O O Si O O Si O O O O Si O Si O O O Si Si O O Si O O O O O O O O Hf O O Hf O O O O Hf O O Hf Hf O Hf O O O Hf O Hf O O O O O Hf O Hf O O O Hf O O Hf O O Hf Hf O O Hf O O O O Hf Hf O O O O Hf O Hf O O Hf O O O Hf O O O Hf O Hf O O Hf O O O O Ce O O O O O O O Ce O Eu Ce O Ce Ce O Ce O Eu", "tags": "11100011111001000110111001011001110001011000001100101011000001110010000121212211121221122211111221212111221211112122221122111122221211222222112111111111111111111111111", "positions_angstrom": [[3.207, 1.553, 10.543], [5.761, 9.195, 11.216], [6.529, 7.227, 9.093], [1.159, 3.825, 5.868], [6.919, 7.622, 5.884], [6.469, 1.469, 6.105], [10.182, 3.866, 9.64], [9.479, 2.533, 10.492], [2.621, 3.446, 12.133], [9.549, 6.422, 14.418], [6.965, 10.253, 10.864], [8.874, 3.632, 6.194], [10.361, 4.846, 8.369], [9.94, 3.07, 11.909], [3.841, 4.795, 5.672], [1.033, 4.197, 7.455], [7.846, 0.888, 6.783], [7.054, 1.004, 9.784], [4.097, 0.44, 9.713], [4.77, 3.497, 5.273], [7.923, 6.417, 11.746], [10.04, 1.106, 9.966], [4.675, 9.994, 16.589], [8.081, 8.376, 6.768], [1.217, 0.791, 8.105], [9.375, 9.018, 14.278], [1.856, 8.238, 7.286], [5.984, 7.083, 15.8], [0.581, 10.468, 9.403], [8.982, 2.022, 6.487], [10.392, 9.069, 8.738], [9.682, 5.056, 19.731], [7.854, 2.305, 10.36], [9.454, 5.88, 11.745], [2.26, 1.358, 7.002], [3.602, 4.779, 7.271], [3.718, 9.927, 8.496], [5.557, 1.882, 19.017], [2.317, 4.683, 5.08], [5.167, 2.995, 11.984], [3.828, 2.986, 11.15], [7.567, 8.204, 8.327], [1.594, 2.268, 5.854], [10.159, 4.002, 5.242], [4.715, 6.122, 5.35], [6.066, 3.047, 6.156], [1.1, 10.297, 13.79], [4.348, 10.025, 11.065], [0.318, 7.854, 7.761], [0.245, 6.421, 8.535], [8.381, 3.459, 17.976], [8.157, 9.908, 6.227], [4.234, 6.185, 12.768], [4.162, 3.597, 8.214], [3.02, 8.602, 13.161], [7.819, 8.727, 13.884], [7.372, 3.883, 5.632], [3.384, 2.216, 7.815], [7.768, 0.681, 8.368], [3.17, 9.232, 7.119], [5.41, 7.195, 6.36], [3.898, 3.929, 9.773], [1.439, 6.906, 11.63], [4.324, 7.644, 13.342], [5.585, 6.609, 7.875], [2.811, 0.039, 6.226], [5.482, 1.229, 9.409], [9.612, 7.793, 6.64], [8.996, 4.578, 7.516], [4.389, 8.449, 6.428], [5.712, 3.369, 7.728], [5.968, 7.55, 17.311], [4.13, 10.387, 23.492], [9.706, 0.406, 17.171], [5.603, 10.388, 22.107], [5.685, 9.071, 18.517], [2.838, 8.644, 23.864], [8.123, 6.886, 21.912], [4.078, 8.452, 19.666], [6.878, 8.559, 20.172], [6.939, 3.854, 16.569], [8.126, 3.387, 21.914], [9.421, 8.522, 19.666], [4.13, 3.387, 23.494], [6.714, 5.14, 22.398], [9.566, 1.48, 19.685], [8.454, 10.184, 19.718], [5.598, 6.888, 22.104], [0.031, 1.637, 23.915], [0.031, 8.638, 23.917], [8.504, 3.422, 19.921], [0.96, 3.33, 18.385], [9.985, 5.004, 17.59], [7.154, 5.064, 20.258], [1.831, 5.27, 20.38], [2.877, 10.388, 21.906], [5.278, 8.636, 23.92], [7.243, 10.245, 18.199], [9.382, 3.387, 23.495], [3.407, 4.431, 15.206], [1.464, 5.142, 22.393], [6.84, 1.868, 20.092], [1.624, 8.639, 20.275], [10.206, 2.503, 14.411], [1.468, 1.639, 22.391], [0.346, 6.89, 22.102], [8.518, 6.338, 17.815], [6.718, 1.637, 22.4], [5.968, 5.456, 15.751], [3.708, 0.889, 13.888], [2.947, 10.162, 19.851], [8.407, 6.749, 19.727], [5.602, 3.388, 22.107], [3.287, 5.174, 18.307], [1.467, 8.64, 22.39], [0.351, 10.389, 22.101], [0.029, 5.139, 23.917], [5.276, 5.139, 23.92], [1.737, 7.433, 15.313], [2.618, 3.63, 19.604], [9.38, 6.888, 23.494], [8.128, 10.381, 21.914], [1.992, 10.311, 18.096], [0.979, 6.376, 18.019], [0.926, 4.61, 16.093], [0.642, 1.358, 18.246], [2.875, 3.39, 21.91], [9.385, 10.385, 23.493], [8.089, 5.14, 23.868], [8.091, 1.64, 23.869], [2.567, 10.425, 12.5], [2.835, 5.144, 23.864], [1.39, 1.476, 16.166], [4.464, 2.957, 19.482], [6.716, 8.638, 22.397], [2.871, 6.897, 21.908], [0.35, 3.39, 22.102], [2.839, 1.64, 23.863], [4.127, 6.889, 23.492], [5.279, 1.637, 23.92], [2.474, 6.98, 19.42], [4.784, 0.426, 19.182], [8.089, 8.637, 23.87], [2.449, 5.858, 16.556], [7.148, 5.392, 12.747], [5.578, 8.128, 10.028], [5.942, 2.242, 17.451], [4.604, 7.598, 14.982], [0.488, 7.511, 13.545], [1.91, 1.565, 20.098], [7.174, 10.212, 14.14], [0.895, 4.937, 13.446], [7.171, 7.666, 14.908], [8.713, 4.416, 15.834], [1.526, 10.098, 10.66], [5.547, 8.548, 12.68], [2.768, 9.309, 16.132], [7.96, 7.968, 12.369], [5.261, 4.471, 13.595], [1.838, 3.096, 14.71], [3.074, 7.699, 17.464], [9.154, 4.454, 13.766], [9.917, 0.55, 15.147], [7.333, 6.333, 10.191], [1.136, 4.978, 11.39], [6.517, 2.906, 14.871], [5.609, 0.873, 15.112]]}, "structure_after_r2SCAN": {"cell_angstrom": [10.5, 10.5, 29.0], "elements": "O Si Si Si O O O Si O O O Si Si O Si O Si Si Si O Si O O Si O O O Si Si O O O O O Si O O Si O O Si O O O O Si O O Si O O O O Si O Si O O O Si Si O O Si O O O O O O O O Hf O O Hf O O O O Hf O O Hf Hf O Hf O O O Hf O Hf O O O O O Hf O Hf O O O Hf O O Hf O O Hf Hf O O Hf O O O O Hf Hf O O O O Hf O Hf O O Hf O O O Hf O O O Hf O Hf O O Hf O O O O Ce O O O O O O O Ce O Eu Ce O Ce Ce O Ce O Eu", "tags": "11100011111001000110111001011001110001011000001100101011000001110010000121212211121221122211111221212111221211112122221122111122221211222222112111111111111111111111111", "positions_angstrom": [[3.2, 1.52, 10.507], [5.81, 9.187, 11.22], [6.544, 7.201, 9.078], [1.159, 3.825, 5.868], [6.919, 7.622, 5.884], [6.469, 1.469, 6.105], [10.215, 3.823, 9.598], [9.519, 2.506, 10.443], [2.84, 3.448, 12.184], [9.523, 6.317, 14.254], [6.989, 10.269, 10.863], [8.874, 3.632, 6.194], [10.361, 4.846, 8.369], [10.081, 2.981, 11.842], [3.841, 4.795, 5.672], [1.033, 4.197, 7.455], [7.846, 0.888, 6.783], [7.064, 1.02, 9.786], [4.12, 0.415, 9.703], [4.77, 3.497, 5.273], [7.966, 6.331, 11.626], [10.028, 1.06, 9.933], [4.605, 9.781, 16.385], [8.081, 8.376, 6.768], [1.217, 0.791, 8.105], [9.404, 8.871, 14.106], [1.856, 8.238, 7.286], [5.992, 6.932, 15.665], [0.585, 10.45, 9.385], [8.982, 2.022, 6.487], [10.392, 9.069, 8.738], [9.578, 4.878, 19.489], [7.889, 2.319, 10.341], [9.518, 5.867, 11.598], [2.26, 1.358, 7.002], [3.602, 4.779, 7.271], [3.718, 9.927, 8.496], [5.462, 1.696, 18.742], [2.317, 4.683, 5.08], [5.326, 2.815, 11.808], [3.92, 2.898, 11.108], [7.567, 8.204, 8.327], [1.594, 2.268, 5.854], [10.159, 4.002, 5.242], [4.715, 6.122, 5.35], [6.066, 3.047, 6.156], [1.103, 10.186, 13.681], [4.378, 9.996, 11.043], [0.318, 7.854, 7.761], [0.245, 6.421, 8.535], [8.39, 3.189, 17.722], [8.157, 9.908, 6.227], [4.287, 6.173, 12.54], [4.162, 3.597, 8.214], [3.038, 8.55, 13.11], [7.832, 8.628, 13.761], [7.372, 3.883, 5.632], [3.384, 2.216, 7.815], [7.768, 0.681, 8.368], [3.17, 9.232, 7.119], [5.41, 7.195, 6.36], [3.884, 3.907, 9.772], [1.538, 6.837, 11.444], [4.338, 7.581, 13.236], [5.585, 6.609, 7.875], [2.811, 0.039, 6.226], [5.49, 1.214, 9.381], [9.612, 7.793, 6.64], [8.996, 4.578, 7.516], [4.389, 8.449, 6.428], [5.712, 3.369, 7.728], [5.927, 7.338, 17.189], [4.014, 10.183, 23.195], [9.647, 0.17, 16.99], [5.486, 10.184, 21.81], [5.578, 8.902, 18.303], [2.721, 8.441, 23.567], [8.006, 6.682, 21.616], [3.992, 8.284, 19.461], [6.779, 8.389, 19.913], [6.962, 3.719, 16.396], [8.009, 3.183, 21.617], [9.291, 8.302, 19.341], [4.014, 3.184, 23.198], [6.598, 4.936, 22.101], [9.475, 1.267, 19.458], [8.358, 9.973, 19.441], [5.481, 6.685, 21.808], [-0.085, 1.433, 23.618], [-0.086, 8.435, 23.62], [8.435, 3.229, 19.667], [0.868, 3.16, 18.158], [9.965, 4.826, 17.382], [7.05, 4.842, 19.951], [1.705, 5.069, 20.103], [2.761, 10.184, 21.609], [5.162, 8.432, 23.623], [7.121, 10.078, 17.946], [9.266, 3.183, 23.198], [3.407, 4.308, 15.09], [1.348, 4.938, 22.096], [6.732, 1.682, 19.815], [1.524, 8.451, 19.994], [10.2, 2.381, 14.273], [1.351, 1.436, 22.094], [0.23, 6.687, 21.805], [8.411, 6.072, 17.553], [6.601, 1.434, 22.103], [6.026, 5.314, 15.554], [3.656, 0.904, 13.773], [2.85, 9.967, 19.6], [8.277, 6.543, 19.45], [5.486, 3.185, 21.811], [3.223, 5.03, 18.109], [1.35, 8.436, 22.093], [0.235, 10.185, 21.804], [-0.088, 4.935, 23.62], [5.159, 4.935, 23.624], [1.739, 7.274, 15.103], [2.529, 3.444, 19.363], [9.264, 6.684, 23.197], [8.012, 10.178, 21.617], [1.878, 10.118, 17.86], [0.916, 6.21, 17.783], [0.916, 4.459, 15.887], [0.549, 1.186, 18.051], [2.759, 3.186, 21.614], [9.269, 10.182, 23.197], [7.972, 4.936, 23.571], [7.975, 1.436, 23.572], [2.574, 10.353, 12.436], [2.719, 4.94, 23.567], [1.308, 1.314, 16.007], [4.356, 2.778, 19.152], [6.599, 8.434, 22.101], [2.754, 6.693, 21.611], [0.233, 3.186, 21.805], [2.722, 1.437, 23.566], [4.011, 6.686, 23.196], [5.162, 1.434, 23.623], [2.41, 6.788, 19.236], [4.665, 0.254, 18.918], [7.972, 8.433, 23.574], [2.416, 5.728, 16.375], [7.2, 5.282, 12.604], [5.637, 8.099, 10.055], [5.878, 2.066, 17.179], [4.594, 7.393, 14.859], [0.472, 7.391, 13.353], [1.823, 1.374, 19.824], [7.299, 10.158, 14.026], [0.924, 4.882, 13.275], [7.157, 7.61, 14.805], [8.726, 4.264, 15.652], [1.543, 10.066, 10.622], [5.554, 8.581, 12.698], [2.656, 9.162, 15.961], [7.898, 7.892, 12.229], [5.219, 4.364, 13.45], [1.84, 2.941, 14.594], [3.0, 7.554, 17.284], [9.16, 4.332, 13.612], [9.823, 0.429, 14.963], [7.361, 6.234, 10.082], [1.301, 4.908, 11.273], [6.597, 2.809, 14.69], [5.615, 0.774, 15.015]]}, "run_times": ["melt and quench of 2 cells with the learned potential PET-MAD, 64 runs (167 atoms): 2,068 to 5,262 s each on 4 vCPUs (AMD EPYC, Intel Xeon).", "r²SCAN relaxation in VASP, 128 runs (167 atoms): 1,281 to 13,931 s each on 16 vCPUs (AMD EPYC, Intel Xeon).", "HSE06 single point in VASP, 4 runs (167 atoms): 1,666 to 3,541 s each on 16 vCPUs (AMD EPYC, Intel Xeon)."]}